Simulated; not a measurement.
{"formula": "Mg3CuAg2In3", "space_group": "P-62m", "property": "orbital make-up of the electronic states", "method": {"name": "r²SCAN, with Löwdin's projections of the states", "program": "our DFT code", "known_error": "In our tests on 61 crystals, our DFT code and VASP agreed within 0.05 eV on a centre and 1 point on a share nine times in ten, but another choice of orbitals often changes a share by 10 to 60% of itself, and typically moves a centre by 0.1 eV, or by 0.3 for an early metal's d and 0.7 for a metal's p."}, "notes": ["Our DFT code projects the states on free atoms' orbitals, made orthogonal by Löwdin's method, and our own script averages over energy, so counts and shares are approximate.", "A shell's centre is the mean energy of the middle 80% of its filled states, over all its element's atoms, and its marks are the means around their 10% and 90% points. Its count includes its share of the bonds, so a formally empty shell has one too.", "Energies are from the Fermi level, and states are counted down to −12 eV, or −17 for In 5s and In 5p. A shell may have gaps between its marks, so its centre is a mean and needn't be a level. Weight in a distant band can pull a mark far out, and the centre too.", "Densities of states are of both spins, and are converged to about 5%, except beside narrow peaks and in dips. Those at the Fermi level are averaged over about 0.1 eV, so beside a steep edge they take in its tail.", "The rest of the states lies in shells that aren't named, such as most elements' outer s, or in no orbital, as between the atoms. Most metals' empty p shells aren't projected on, so their neighbours' counts and shares take in part of that weight.", "These states are calculated without spin–orbit coupling, which would split In 5p."], "structure": {"cell": {"a": 7.806, "c": 3.324}, "sites": [["Mg", "3f", 0.3782, 0, 0], ["Cu", "1a", 0, 0, 0], ["Ag", "2d", "1/3", "2/3", 0.5], ["In", "3g", 0.7257, 0, 0.5]], "relaxed_in": "r²SCAN", "starting_structure": "a calculated one from the Alexandria database"}, "values": {"filled_shells": {"Cu 3d": {"electrons_per_atom": 9.7, "centre_eV": -3.46, "lower_mark_eV": -4.1, "upper_mark_eV": -2.7}, "Ag 4d": {"electrons_per_atom": 9.8, "centre_eV": -5.5, "lower_mark_eV": -6.0, "upper_mark_eV": -4.8}, "In 5s": {"electrons_per_atom": 1.5, "centre_eV": -5.68, "lower_mark_eV": -8.5, "upper_mark_eV": -1.4}, "In 5p": {"electrons_per_atom": 2.9, "centre_eV": -3.12, "lower_mark_eV": -6.7, "upper_mark_eV": -0.6}}, "states_at_the_fermi_level_per_eV_per_atom": 0.29, "mean_states_per_eV_per_atom_in_ranges_from_the_fermi_level": {"−1.5 to 0 eV": 0.32, "−0.3 to 0 eV": 0.27, "0 to 0.3 eV": 0.27, "0 to 1.5 eV": 0.28}, "shares_at_the_fermi_level_percent": {"In 5p": 51, "In 5s": 10, "Cu 3d": 3, "Ag 4d": 3, "the rest": 34}, "states_at_the_fermi_level_per_eV_per_atom_of_its_element": {"Cu 3d": 0.07, "Ag 4d": 0.033, "In 5s": 0.083, "In 5p": 0.44}}, "ground_state": {"method": "r²SCAN", "program": "our DFT code", "energy_above_hull_meV_per_atom": 0, "magnetic_order": "none"}, "notes_on_the_results": {"notes": ["Within 1.5 eV of the Fermi level the density of states, per eV and atom and averaged over about 0.1 eV, is highest (0.37) at −0.50 eV. Within 1.5 eV of the Fermi level it is lowest (0.21) at +0.70 eV."]}, "run_times": {"this_property": ["Our DFT code, r²SCAN single point with density of states (9 atoms, 396 k-points, 2,000-point k-mesh for the density of states): 24 s on 16 vCPUs (AMD EPYC)."]}}